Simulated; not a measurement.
{"formula": "CsVP2S7", "space_group": "C2", "property": "magnetocrystalline anisotropy and orbital moments", "method": {"name": "r²SCAN with spin–orbit coupling, in the projected form, by second variation", "program": "dft", "known_error": "Our tests hardly cover such a crystal, and so don't give its error. r²SCAN has no unique form for spins that can tilt. On 60 random magnets with small cells, in the DFT code but with older PAW data and coarser k-meshes, the spin–orbit part in its multicollinear form, which we trust less, differed from the projected form's by a median of 21%, and had the other sign for 6. In the projected form, second variation came within 10% of self-consistent runs for 56 of the 58 of those that had both."}, "notes": ["In the calculated order, spins are opposed in all of the V–V pairs at 6.49 Å and in none at 6.94 Å. The real crystal's pattern can be another.", "The anisotropy is for 0 K, and includes the dipolar energy. We haven't tested the orbital moments against measurements.", "The remaining notes are on the crystal's structure and ground state.", "r²SCAN can choose the wrong magnetic order, or give one to a crystal that really has none."], "caution": "Some of these results are doubtful; see the notes after them.", "structure": {"cell": {"a": 8.649, "b": 9.667, "c": 6.937, "beta": 97.58}, "sites": [["Cs", "2a", 0, 0, 0], ["V", "2b", 0, 0.6051, 0.5], ["P", "4c", 0.1977, 0.2492, 0.5785], ["S", "2b", 0, 0.1166, 0.5], ["S", "4c", 0.132, 0.4215, 0.7095], ["S", "4c", 0.1614, 0.6317, 0.2326], ["S", "4c", 0.1895, 0.7666, 0.6596]], "relaxed_in": "r²SCAN", "starting_structure": "a measured one from the Crystallography Open Database"}, "values": {"anisotropy_constant_MJ_per_m3": 0.0072, "anisotropy_energy_meV_per_magnetic_atom": 0.013, "easy_axis": "[0.69 0 1]", "hard_axis": "[1 0 −1]", "direction_is_clear_of_the_known_error": false, "orbital_moments_μB": {"spins along [0.69 0 1]": {"V": -0.031}, "spins along b": {"V": -0.027}}}, "ground_state": {"method": "r²SCAN", "program": "dft", "energy_above_hull_meV_per_atom": 0, "magnetic_order": "antiferromagnetic"}, "notes_on_the_results": {"notes": ["These values may be far off, even in sign, since it is an insulator whose V has 2 of one spin's d orbitals, and none of the other's, over 80% full.", "Spin–orbit coupling is added to the collinear state by second variation. In r²SCAN the spin moments within atomic spheres are V ±1.70 μB. Without spin–orbit coupling, and on a rough k-mesh, the gap is about 0.9 eV.", "The easiest direction comes out as [0.69 0 1]. Spins along b cost 0.0129 meV per magnetic atom more, and along [1 0 −1], the hardest, 0.1018. The barrier between the first two is K = 0.0072 MJ/m³. K is less than semilocal functionals usually miss by in an insulator, so which direction is easier isn't settled.", "In meV per magnetic atom, the energy along b less that along [0.69 0 1] is made of +0.0104 from spin–orbit coupling in second variation and +0.0025 from the dipolar fields between the atoms (without a sample's shape). Half the change in each element's spin–orbit energy is Cs −0.0006, V +0.0176, P −0.0003, S −0.0063. That splits what two elements cause together equally between them, and would add up to the first part if second order were exact.", "Orbital moments are means over a site's atoms, projected on orthogonalised (Löwdin) atomic orbitals, in second variation, and positive where parallel to the atom's spin.", "The dipolar part is summed over the spin density of the run without spin–orbit coupling. It leaves out each atom's field on itself, taking an atom to be all the points that lie nearest to it. With touching spheres as the atoms, it would be +0.0026 meV per magnetic atom, in place of +0.0025.", "In its projected form, r²SCAN sees the spin density only along the direction that is being tested, so a tilt of the spins away from that direction has no exchange field.", "The finest k-mesh has 288 points, with a smearing of 0.05 eV. The directions are compared by their free energies at that smearing. The PAW data and the cutoff, of 429 eV, are the defaults of the DFT code.", "The remaining notes are on the crystal's structure and ground state.", "Its volume ends 5% larger than in the measured structure from which it began, which is beyond the usual error.", "Without a U, the gap in r²SCAN of a compound with moments on an open d shell can be several times too narrow."]}, "run_times": {"this_property": ["r²SCAN single point (22 atoms, 36 k-points, spin-polarised): 22 s on 4 vCPUs (Intel Xeon).", "NumPy and SciPy, dipolar sum over the spin density: 10 s on 4 vCPUs (Intel Xeon).", "r²SCAN single point with force-theorem magnetic anisotropy, continued from the converged state (22 atoms, 36 k-points, 288-point k-mesh for the non-self-consistent bands, spin-polarised): 5.2 min on 4 vCPUs (Intel Xeon).", "Together these used 23 vCPU-minutes."]}}